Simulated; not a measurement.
{"material": "amorphous Si₆₇N₂₃H₁₀ at 2.348 g/cm³", "family": "covalent amorphous films", "design": {"base": "Si", "second": "N", "second_percent": 23, "third": "H", "third_percent": 10, "fourth": null, "fourth_percent": 0, "packing": 94}, "nominal_atomic_percent": {"H": 10.0, "N": 23.0, "Si": 67.0}, "method": "One cell of this glass, which learned potentials quenched from the melt and DFT then relaxed. One cell's values scatter about the glass's. Springs hindered gas molecules from forming while it was hot, and where there is Si they also hinder any O from bonding to C or H. The density is an input. So fast a quench leaves far more dangling bonds than a real film has, and the composition may really crystallise or unmix. VASP then calculated the cells in r²SCAN+rVV10 at one k-point, without spin. A cell counts as relaxed if no force is over 0.15 eV/Å. A learned potential proposes how the ions follow a strain or a field, and directions in which it slides are pinned. That can leave one cell's modulus a fifth too high. The moduli are Voigt's averages, an upper bound. Neighbours are counted within 0.4 Å of the sum of their covalent radii but not across four-membered rings, and their means are over the atoms other than hydrogen. The mean bond length averages each kind of bond's median, and leaves out bonds to hydrogen. The formation energy is from the elements' crystals and molecules, whose runs had their own cutoff and k-meshes, with no correction. The electrons' responses are plain r²SCAN's. The spectrum is of independent electrons on a finer mesh, with the empty bands raised by HSE06's shift. The index is at 633 nm, from ε∞ in a finite field, with that spectrum's dispersion. A defect's absorption can pull a cell's index below √ε∞.", "check_against_measurements": {"summary": "Against measurements on deposited films, at their measured densities, this method's mean error, and its root-mean-square error in a change, were: Young's modulus 15% high and 31% (9 cases, and 4 with no value); index 31% high and 76% (10 cases, and 7 with no value); dielectric constant κ 4% low and 23% (13 cases, and 1 with no value). Over amorphous materials of all sorts, they were 1% high and 2% for 50 bond lengths, and 1% high and 13% for 53 coordination numbers. The index did no better than predicting no change. No formation energy or thermal conductivity was compared.", "properties": {"Young's modulus": {"bar": "missed, with an error in a change of 31%, against a bar of 22% and 143% for predicting no change", "least_change_taken_as_resolved": "37%"}, "dielectric constant κ": {"bar": "missed, with an error in a change of 23%, against a bar of 15% and 40% for predicting no change", "least_change_taken_as_resolved": "27%"}, "mean bond length": {"bar": "missed, with an error in a change of 2.7% among films, against a bar of 2% and 22% for predicting no change", "least_change_taken_as_resolved": "4%"}, "mean coordination number": {"bar": "missed, with an error in a change of 13% (15% among films), against a bar of 10% and 69% for predicting no change", "least_change_taken_as_resolved": "17%"}}, "failed": {"refractive index": "an error in a change of 76%, against a bar of 3.5% and 18% for predicting no change"}}, "atoms_in_the_cell": {"H": 11, "N": 25, "Si": 73}, "density_g_per_cm3": 2.348, "youngs_modulus_gpa": 117.144, "mean_coordination": 3.704, "mean_bond_length_angstrom": 2.104, "formation_energy_ev_per_atom": -0.207, "pressure_gpa": -0.042, "bulk_modulus_gpa": 76.844, "shear_modulus_gpa": 47.011, "failures": [], "structure_from_the_learned_potential": {"cubic_cell_side_angstrom": 11.948, "positions_angstrom": {"H": [[4.262, 9.103, 10.358], [1.831, 8.896, 7.129], [2.729, 10.539, 10.725], [6.157, 9.097, 1.916], [7.869, 11.644, 5.403], [6.004, 1.232, 6.032], [4.082, 11.281, 4.36], [5.768, 10.44, 9.485], [0.141, 9.738, 5.685], [5.05, 11.703, 11.756], [3.335, 7.038, 6.673]], "N": [[8.448, 8.182, 2.548], [10.613, 6.489, 2.728], [1.141, 7.156, 1.797], [10.134, 9.942, 10.483], [7.741, 1.185, 1.179], [3.069, 4.36, 7.736], [11.713, 6.397, 11.069], [9.748, 0.602, 3.606], [9.181, 3.417, 2.785], [10.564, 9.703, 3.54], [9.88, 11.126, 1.226], [0.932, 4.551, 2.786], [2.311, 4.699, 10.496], [2.353, 0.545, 1.296], [0.647, 10.542, 9.113], [1.678, 6.773, 8.672], [0.282, 11.888, 2.513], [11.246, 8.15, 8.758], [0.365, 10.833, 11.867], [7.657, 10.918, 2.933], [4.323, 1.98, 4.233], [7.24, 1.684, 3.862], [10.91, 8.597, 0.947], [5.073, 0.732, 0.102], [1.12, 8.431, 10.99]], "Si": [[3.285, 8.642, 4.169], [2.51, 0.924, 6.788], [1.336, 10.102, 10.667], [5.673, 2.5, 8.846], [10.857, 1.082, 7.718], [10.205, 5.524, 10.859], [11.779, 2.426, 0.303], [10.27, 7.284, 5.718], [5.533, 4.415, 5.561], [0.331, 6.162, 3.0], [1.977, 5.099, 8.853], [0.474, 7.374, 9.771], [6.663, 1.415, 11.716], [7.774, 2.237, 8.001], [6.306, 6.32, 4.543], [9.703, 3.294, 11.352], [3.606, 3.563, 4.603], [8.451, 6.893, 11.415], [5.378, 8.565, 11.173], [10.994, 9.857, 8.956], [0.268, 7.6, 0.353], [4.182, 0.807, 8.393], [7.818, 8.228, 8.318], [8.098, 0.203, 4.044], [8.157, 11.435, 1.329], [2.498, 1.292, 9.996], [7.113, 10.242, 11.554], [5.848, 6.086, 2.226], [7.147, 9.267, 3.014], [6.135, 3.936, 1.466], [9.975, 7.277, 7.946], [5.937, 2.155, 4.875], [10.657, 11.299, 2.793], [1.953, 7.429, 7.045], [8.654, 9.014, 10.424], [0.009, 3.909, 8.55], [8.755, 4.049, 6.813], [2.355, 3.272, 6.522], [1.696, 0.905, 2.915], [10.661, 9.533, 5.285], [5.79, 8.715, 7.114], [3.31, 0.589, 4.574], [9.955, 5.069, 8.593], [7.695, 11.811, 7.796], [0.311, 4.2, 6.235], [9.258, 5.236, 2.957], [10.169, 8.279, 2.495], [5.662, 4.922, 9.877], [7.171, 3.655, 11.317], [2.7, 4.698, 2.775], [2.829, 7.141, 2.349], [9.824, 10.917, 7.168], [3.879, 3.488, 1.084], [4.357, 7.001, 0.649], [8.547, 5.782, 5.127], [10.75, 10.13, 0.126], [5.568, 10.838, 8.063], [0.49, 6.441, 5.419], [0.384, 2.907, 2.579], [10.295, 2.318, 3.658], [7.695, 2.497, 2.376], [0.699, 0.258, 0.824], [6.667, 7.0, 9.943], [7.951, 6.695, 1.712], [9.466, 1.745, 9.568], [3.458, 1.349, 0.249], [4.815, 4.351, 7.773], [0.961, 0.217, 8.521], [7.791, 0.132, 10.112], [5.625, 8.53, 4.778], [10.515, 2.737, 5.97], [1.288, 3.249, 10.483], [3.795, 5.024, 11.32]]}}, "structure_relaxed_by_dft": {"cubic_cell_side_angstrom": 11.948, "positions_angstrom": {"H": [[4.248, 9.095, 10.326], [1.721, 8.965, 7.073], [2.76, 10.561, 10.75], [6.127, 9.089, 1.938], [7.864, 11.678, 5.409], [6.074, 1.29, 6.023], [4.087, 11.26, 4.407], [5.817, 10.407, 9.547], [0.093, 9.711, 5.704], [5.064, 11.648, 11.806], [3.301, 7.217, 6.517]], "N": [[8.439, 8.199, 2.549], [10.595, 6.485, 2.724], [1.136, 7.148, 1.825], [10.156, 9.926, 10.486], [7.742, 1.19, 1.133], [3.067, 4.406, 7.717], [11.731, 6.405, 11.066], [9.726, 0.627, 3.576], [9.181, 3.43, 2.747], [10.542, 9.724, 3.54], [9.877, 11.131, 1.214], [0.928, 4.533, 2.781], [2.291, 4.757, 10.474], [2.365, 0.541, 1.336], [0.655, 10.548, 9.123], [1.742, 6.855, 8.637], [0.268, 11.912, 2.506], [11.259, 8.142, 8.756], [0.38, 10.842, 11.871], [7.64, 10.929, 2.925], [4.327, 1.958, 4.229], [7.24, 1.709, 3.817], [10.927, 8.605, 0.959], [5.07, 0.697, 0.098], [1.129, 8.44, 10.996]], "Si": [[3.293, 8.497, 4.283], [2.552, 0.934, 6.829], [1.361, 10.112, 10.677], [5.664, 2.447, 8.584], [10.847, 1.039, 7.716], [10.232, 5.504, 10.906], [11.833, 2.419, 0.301], [10.224, 7.272, 5.74], [5.527, 4.44, 5.526], [0.311, 6.149, 3.01], [1.972, 5.17, 8.818], [0.502, 7.386, 9.763], [6.641, 1.401, 11.672], [7.836, 2.206, 7.994], [6.299, 6.345, 4.51], [9.785, 3.262, 11.306], [3.606, 3.554, 4.604], [8.495, 6.864, 11.437], [5.367, 8.593, 11.165], [11.01, 9.846, 8.957], [0.281, 7.603, 0.36], [4.182, 0.712, 8.475], [7.788, 8.212, 8.36], [8.084, 0.219, 4.035], [8.154, 11.434, 1.316], [2.491, 1.287, 10.039], [7.153, 10.203, 11.536], [5.858, 6.088, 2.191], [7.128, 9.275, 3.024], [6.132, 3.95, 1.408], [9.948, 7.282, 7.979], [5.948, 2.182, 4.846], [10.645, 11.318, 2.783], [1.89, 7.502, 6.988], [8.695, 8.96, 10.448], [11.947, 3.997, 8.554], [8.775, 4.045, 6.843], [2.375, 3.273, 6.53], [1.688, 0.913, 2.946], [10.614, 9.524, 5.287], [5.659, 8.573, 7.242], [3.31, 0.578, 4.609], [9.909, 5.091, 8.644], [7.656, 11.79, 7.788], [0.325, 4.158, 6.241], [9.226, 5.241, 2.965], [10.161, 8.294, 2.499], [5.644, 4.947, 9.866], [7.144, 3.644, 11.24], [2.703, 4.661, 2.77], [2.831, 7.074, 2.361], [9.796, 10.891, 7.172], [3.883, 3.488, 1.058], [4.337, 7.027, 0.642], [8.526, 5.76, 5.137], [10.764, 10.133, 0.129], [5.564, 10.753, 8.109], [0.433, 6.406, 5.431], [0.386, 2.888, 2.582], [10.277, 2.328, 3.663], [7.694, 2.508, 2.325], [0.711, 0.268, 0.82], [6.684, 6.992, 10.002], [7.949, 6.716, 1.699], [9.485, 1.695, 9.58], [3.465, 1.323, 0.272], [4.816, 4.402, 7.75], [0.966, 0.219, 8.514], [7.779, 0.126, 10.104], [5.683, 8.554, 4.868], [10.521, 2.723, 5.975], [1.295, 3.283, 10.433], [3.786, 5.047, 11.307]]}}, "run_times": ["melt and quenches on learned NEPs in LAMMPS, and an anneal on PET-MAD-S 1.6, 6 runs (109 atoms): 3,534 to 7,419 s each on 4 vCPUs (AMD EPYC, Intel Xeon).", "r²SCAN+rVV10 relaxation in VASP, 6 runs (109 atoms): 566 to 954 s each on 16 vCPUs (AMD EPYC).", "r²SCAN response to a field in VASP, 2 runs (109 atoms): 1,750 to 3,063 s each on 16 vCPUs (AMD EPYC).", "r²SCAN+rVV10 force constants in VASP, 2 runs (109 atoms): 749 to 832 s each on 16 vCPUs (AMD EPYC).", "r²SCAN+rVV10 elastic constants in VASP, 6 runs (109 atoms): 815 to 1,446 s each on 16 vCPUs (AMD EPYC).", "HSE06 levels in VASP, 4 runs (109 atoms): 96 to 132 s each on 16 vCPUs (AMD EPYC).", "r²SCAN optical spectrum in VASP, 4 runs (109 atoms): 352 to 439 s each on 16 vCPUs (AMD EPYC, Intel Xeon).", "r²SCAN response to a field in VASP, with no result, 2 runs: 56 to 5,016 s each on 16 vCPUs (Intel Xeon)."]}